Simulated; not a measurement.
{"formula": "CuTi2S4", "space_group": "Fd-3m", "property": "magnetocrystalline anisotropy and orbital moments", "method": {"name": "r²SCAN with spin–orbit coupling, by second variation with a local stand-in for r²SCAN's exchange–correlation kernel in the spins' response", "program": "dft", "known_error": "We haven't tested its orbital moments against measurements."}, "notes": ["Orbital moments are means over a site's atoms, within atomic spheres, in second variation, and positive where parallel to the atom's spin.", "The finest k-mesh has 216 points, with 140 empty bands and a smearing of 0.1 eV.", "The remaining notes are on the crystal's structure and ground state.", "Without a U, r²SCAN can turn an insulating sulfide or selenide with moments into a metal, as r²SCAN did GaV₄S₈ in our tests, though most such metals had no gap in HSE06 either."], "caution": "The crystal's structure or ground state is in some doubt; see the notes after the results.", "structure": {"origin_choice": 2, "cell": {"a": 9.981}, "sites": [["Cu", "8a", 0.125, 0.125, 0.125], ["Ti", "16d", 0.5, 0.5, 0.5], ["S", "32e", 0.2547, 0.2547, 0.2547]], "relaxed_in": "r²SCAN", "starting_structure": "a measured one from the Crystallography Open Database"}, "values": {"anisotropy_constant_MJ_per_m3": null, "spin_magnetisation_T": 0.07, "orbital_moments_μB": {"spins along a": {"Ti": -0.004}}}, "ground_state": {"method": "r²SCAN", "program": "dft", "energy_above_hull_meV_per_atom": 0, "magnetic_order": "ferromagnetic"}, "notes_on_the_results": {"notes": ["Spin–orbit coupling is added to the collinear state by second variation. In r²SCAN the spin moments within atomic spheres are Ti 0.29 μB.", "The crystal and its order are cubic, so to second order in the coupling no direction is favoured. The fourth-order constant that is left isn't calculated. In a metal it is usually some hundredths of a MJ/m³, but can be much more where an atom has a large orbital moment.", "The remaining notes are on the crystal's structure and ground state.", "Only estimates put some other structures of this formula higher, so one may still be lower. They rest partly on a stored DFT result in the DFT code's r²SCAN+rVV10, shifted by a fit to the scale of the DFT code's r²SCAN, and partly on a structure that a learned potential relaxed, and DFT didn't.", "DFT often gives a metal weak moments that the real one lacks, so this one's may not be real."]}, "run_times": {"this_property": ["r²SCAN single point with force-theorem magnetic anisotropy (14 atoms, 6×6×6 k-mesh, spin-polarised): 31 s on 16 vCPUs (AMD EPYC)."]}}